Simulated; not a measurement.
{"formula": "Ca5Cu2Sn5", "space_group": "Immm", "property": "Bader charges", "method": {"name": "r²SCAN, with Bader's analysis of the density", "program": "our DFT code", "known_error": "In our tests on over 100 crystals, our DFT code's and VASP's mean charges of an element differed by 0.01 e in the median, and by about 0.3 e at most, in perchlorates, where our DFT code's match a calculation with all the electrons."}, "notes": ["Sites are numbered by element in the order of the structure's list, and are given only where an element's atoms differ by 0.05 e or more.", "A Bader charge is not an oxidation state: in a salt it's usually smaller, and in an alloy it also counts how the atoms share the space.", "Our own script averages the atoms' charges, and gives any maximum of the density on a bond between two like atoms of a non-metal or metalloid to those atoms.", "Electrons between the atoms, as in an electride, count as an atom's unless the density has a maximum there.", "The values leave out spin–orbit coupling."], "structure": {"cell": {"a": 4.742, "b": 9.986, "c": 12.946}, "sites": [["Ca", "2a", 0, 0, 0], ["Ca", "8l", 0, 0.3117, 0.1463], ["Cu", "4j", 0.5, 0, 0.1576], ["Sn", "2c", 0.5, 0.5, 0], ["Sn", "4h", 0, 0.3088, 0.5], ["Sn", "4i", 0, 0, 0.2542]], "relaxed_in": "r²SCAN", "starting_structure": "a calculated one from the Alexandria database"}, "values": {"mean_charges_e": {"Ca": 1.34, "Cu": -0.5, "Sn": -1.14}, "charges_of_unlike_sites_e": {"Ca1": 1.29, "Ca2": 1.35, "Sn1": -0.79, "Sn2": -1.17, "Sn3": -1.28}, "mean_basin_volumes_Å3": {"Ca": 15.2, "Cu": 20.6, "Sn": 37.9}}, "ground_state": {"method": "r²SCAN", "program": "our DFT code", "energy_above_hull_meV_per_atom": 72, "magnetic_order": "none"}, "notes_on_the_results": {"notes": ["The remaining notes are on the crystal's structure and ground state.", "The crystal's relaxation began in space group C2/m with 12 atoms in the primitive cell, and ended within 0.03 Å of the higher symmetry of space group Immm."]}, "run_times": {"this_property": ["Our DFT code, r²SCAN single point with Bader charges (12 atoms, 288 k-points): 28 s on 16 vCPUs (Intel Xeon)."]}}